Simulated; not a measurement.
{"formula": "Rh2PdInB", "space_group": "P4/mmm", "property": "Bader charges", "method": {"name": "r²SCAN, with Bader's analysis of the density", "program": "our DFT code", "known_error": "In our tests on over 100 crystals, our DFT code's and VASP's mean charges of an element differed by 0.01 e in the median, and by about 0.3 e at most, in perchlorates, where our DFT code's match a calculation with all the electrons."}, "notes": ["A Bader charge is not an oxidation state: in a salt it's usually smaller, and in an alloy it also counts how the atoms share the space.", "Our own script averages the atoms' charges, and gives any maximum of the density on a bond between two like atoms of a non-metal or metalloid to those atoms.", "Electrons between the atoms, as in an electride, count as an atom's unless the density has a maximum there."], "structure": {"cell": {"a": 4.12, "c": 4.157}, "sites": [["Rh", "2e", 0, 0.5, 0.5], ["Pd", "1a", 0, 0, 0], ["In", "1c", 0.5, 0.5, 0], ["B", "1b", 0, 0, 0.5]], "relaxed_in": "r²SCAN", "starting_structure": "a calculated one from the Alexandria database"}, "values": {"mean_charges_e": {"Rh": -0.32, "Pd": -0.26, "In": 0.84, "B": 0.06}, "mean_basin_volumes_Å3": {"Rh": 16.4, "Pd": 15.9, "In": 15.7, "B": 6.1}}, "ground_state": {"method": "r²SCAN", "program": "our DFT code", "energy_above_hull_meV_per_atom": 29, "magnetic_order": "none"}, "run_times": {"this_property": ["Our DFT code, r²SCAN single point with Bader charges (5 atoms, 1,152 k-points): 22 s on 4 vCPUs (AMD EPYC)."]}}